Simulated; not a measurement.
{"formula": "GeTe", "space_group": "R-3m", "property": "Bader charges", "method": {"name": "r²SCAN+rVV10, with Bader's analysis of the density", "program": "our DFT code", "known_error": "In our tests on over 100 crystals, our DFT code's and VASP's mean charges of an element differed by 0.01 e in the median, and by about 0.3 e at most, in perchlorates, where our DFT code's match a calculation with all the electrons."}, "notes": ["A Bader charge is not an oxidation state: in a salt it's usually smaller, and in an alloy it also counts how the atoms share the space.", "Our own script averages the atoms' charges, and gives any maximum of the density on a bond between two like atoms of a non-metal or metalloid to those atoms.", "Electrons between the atoms, as in an electride, count as an atom's unless the density has a maximum there.", "The values leave out spin–orbit coupling."], "caution": "The crystal's structure or ground state is in some doubt; see the notes after the results.", "structure": {"cell": {"a": 4.016, "c": 24.468}, "sites": [["Ge", "6c", 0, 0, 0.1293], ["Te", "6c", 0, 0, 0.4023]], "relaxed_in": "r²SCAN+rVV10", "starting_structure": "a calculated one from the Alexandria database"}, "values": {"mean_charges_e": {"Ge": 0.31, "Te": -0.31}, "mean_basin_volumes_Å3": {"Ge": 19.7, "Te": 37.3}}, "ground_state": {"method": "r²SCAN+rVV10", "program": "our DFT code", "energy_above_hull_meV_per_atom": 0, "magnetic_order": "none"}, "notes_on_the_results": {"notes": ["The remaining notes are on the crystal's structure and ground state.", "The ground state's bands, in r²SCAN+rVV10, touch or overlap only slightly, and that functional can close a real gap."]}, "run_times": {"this_property": ["Our DFT code, r²SCAN+rVV10 single point with Bader charges (4 atoms, 2,646 k-points): 9 s on 16 vCPUs (AMD EPYC)."]}}